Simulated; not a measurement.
{"formula": "Eu3AuO6", "space_group": "P-1", "property": "effective masses", "method": {"name": "r²SCAN without spin–orbit coupling or phonons, as the bare bands' conductivity masses, averaged over each edge's carriers at 300 K", "program": "The DFT code and BoltzTraP2 26.3.1", "known_error": "We have no test on magnets or on bands as narrow as its electrons', whose masses depend strongly on the functional, and whose real carriers often hop as small polarons."}, "notes": ["A carrier's mass is the harmonic mean over directions.", "The distance to the next band is the least at one k-point, among the states within 0.1 eV of the edge.", "A density-of-states mass is that of one band with both spins which would hold as many carriers.", "Spin–orbit coupling on its heavy atoms can change the masses markedly.", "The moments are held in their order, which a real crystal may have lost at 300 K. Another order, even of nearly the same energy, can halve or double a heavy mass.", "Values are capped at 50 mₑ. A heavier mass is only rough, and the interpolation's noise can make it far too light.", "Coordinates of k are in the reciprocal axes of the conventional cell.", "The remaining notes are on the crystal's structure and ground state.", "r²SCAN puts Eu's filled 4f levels too high, which narrows the gap of a compound of divalent Eu or closes it, and its volume can be 5% too small. It also binds trivalent Eu too weakly, by about 0.6 eV for each Eu atom beyond its usual error, in our test against measurement.", "Beside the open 4f shell of trivalent Ce, Eu or Yb, the gap in r²SCAN usually opens at the 4f levels, and was 4 to 8 times too narrow in our tests on five oxides.", "r²SCAN can choose the wrong magnetic order, or give one to a crystal that really has none."], "caution": "Some of these results are doubtful; see the notes after them.", "values": {"electron_mass_mₑ": 27, "electron_masses_by_direction_mₑ": {"at 6° from [1−10]": 12, "at 24° from [110]": "over 50", "at 18° from the normal to the ab plane": "over 50"}, "electron_density_of_states_mass_mₑ": 16, "effective_density_of_conduction_states_at_300_K_per_cm3": 1.7e+21, "conduction_bottom_at": "Γ", "distance_to_the_next_conduction_band_of_its_spin_eV": 0.01, "distance_to_the_conduction_bottom_of_the_other_spin_eV": 1.65, "hole_mass_mₑ": 2.5, "hole_masses_by_direction_mₑ": {"at 10° from [1−10]": 1.8, "at 15° from [110]": 1.9, "at 8° from the normal to the ab plane": 9.7}, "hole_density_of_states_mass_mₑ": 2.8, "effective_density_of_valence_states_at_300_K_per_cm3": 1.2e+20, "valence_top_at": "zone-boundary point k = (0, 0.5, −0.5)", "distance_to_the_next_valence_band_of_its_spin_eV": 0.04, "distance_to_the_valence_top_of_the_other_spin_eV": 0.68}, "structure": {"cell": {"a": 3.732, "b": 5.598, "c": 7.016, "alpha": 91.1, "beta": 103.29, "gamma": 90.82}, "sites": [["Eu", "1a", 0, 0, 0], ["Eu", "2i", 0.3867, 0.4741, 0.7313], ["Au", "1b", 0, 0, 0.5], ["O", "2i", 0.1269, 0.7884, 0.2943], ["O", "2i", 0.16, 0.2976, 0.3833], ["O", "2i", 0.4859, 0.7456, 0.9801]], "relaxed_in": "r²SCAN", "starting_structure": "a measured one from the Crystallography Open Database"}, "ground_state": {"method": "r²SCAN", "program": "dft", "energy_above_hull_meV_per_atom": 0, "magnetic_order": "ferromagnetic"}, "notes_on_the_results": {"notes": ["Electrons, whose edge lies at Γ: 11.6 mₑ at 6° from [1−10], 51 at 24° from [110] and 160 at 18° from the normal to the ab plane, with a harmonic mean of 26.8. Their density-of-states mass, that of one band with both spins which would hold as many carriers as all their valleys do, is 16.3 mₑ. At the edge's own wavevector, the next band of its spin lies 0.19 eV higher. Among the states within 0.1 eV of the edge, that vertical distance falls to about 0.01 eV. The other spin's edge lies about 1.65 eV higher.", "HSE06 puts the conduction bottom at zone-boundary point k = (0.5, 0, −0.5), so the electrons' masses may differ from these.", "The gap of these bands, 0.12 eV, is well under HSE06's, 3.01, so their edges may be other states than the real ones, or have other shapes.", "The remaining notes are on the crystal's structure and ground state.", "Its Eu has a moment of about 6 μB, which marks it as trivalent, or nearly so. The real trivalent ion has no moment in its ground state, since its orbital moment, which is left out here, cancels its spin. r²SCAN also puts its one empty majority-spin 4f level at or just above the Fermi level, which closes any real gap or makes it far too narrow."]}, "run_times": {"this_property": ["r²SCAN single point with band energies, 5 runs (10 atoms, 320 k-points, spin-polarised): from 28 s (bands at 181 k-points) to 38 s (bands at 320 k-points) on 16 vCPUs (AMD EPYC), summing to 2.7 min.", "BoltzTraP2, band interpolation and Boltzmann transport (10 atoms, 7 bands, 711 irreducible k-points): 19 s on 4 vCPUs (AMD EPYC).", "Together these used 44 vCPU-minutes."]}}